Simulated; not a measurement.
{"formula": "TiAuSi2", "space_group": "Cmcm", "property": "optical response and colour of a metal", "method": {"name": "r²SCAN", "program": "dft", "known_error": "In our tests on 21 metals, its reflectance near 633 nm missed the measured one by 4 percentage points in the median, but by 19 to 28 in copper, TiN and AuAl₂, and in an earlier test by 38 in VN."}, "notes": ["The spectrum is that of independent particles, without local fields or spin–orbit coupling. The free electrons' damping isn't calculated, but taken as 0.1 eV. The transitions between bands are smeared by 0.1 eV, and their lifetimes, which would smooth peaks and dips, are left out.", "A reflectance is a flat surface's at normal incidence, and the colour is that of its mirror reflection in daylight. They and ε are means over polarisations. The film is free-standing and has that mean ε, and the sunlight is AM1.5G. The sphere is far smaller than the wavelength, and a value for a range is a mean over photon energy.", "r²SCAN puts the filled d bands of Au too high, so any transitions from them begin too low, in a true metal by some tenths of an eV.", "The lowest plasmon is taken as the first energy at which ε₁ rises through zero with an ε₂ under 2, or under 5 if that zero is sharp. The strongest peak of energy loss can lie far higher. Over 8 eV ε₁ often grazes zero, so the plasmon can be many eV wide, and another zero could have counted. Its energy hasn't been tested against measurement."], "values": {"unscreened_plasma_energy_of_free_electrons_eV": 3.71, "least_unscreened_plasma_energy_over_polarisations_eV": 2.97, "polarisation_of_plasmon_and_onset": "along a", "lowest_plasmon_eV": 18.21, "interband_onset_eV": null, "reflectance_percent": {"450 nm": 55, "550 nm": 58, "633 nm": 55, "650 nm": 55}, "permittivity_at_633_nm": {"ε1": 7.6, "ε2": 27}, "interband_ε2": {"0.5 eV": 27, "0.75 eV": 26, "1 eV": 30, "1.25 eV": 28, "1.5 eV": 31, "2 eV": 27, "3 eV": 15, "5 eV": 10}, "colour_CIELAB": {"L*": 80, "a*": -3, "b*": 1, "C*": 3}, "sunlight_absorbed_by_an_opaque_piece_percent": 43, "daylight_through_a_10_nm_film_percent": 15, "width_of_hyperbolic_range_eV": 0.0, "absorption_of_a_small_sphere_in_water_um2_per_um3": {"400 to 700 nm": 11, "700 to 1350 nm": 3.7}, "mean_interband_ε2_from_800_to_2500_nm": 28}, "structure": {"cell": {"a": 3.574, "b": 18.811, "c": 3.74}, "sites": [["Ti", "4c", 0, 0.0681, 0.25], ["Au", "4c", 0, 0.3329, 0.25], ["Si", "4c", 0, 0.2035, 0.25], ["Si", "4c", 0, 0.4629, 0.25]], "relaxed_in": "r²SCAN", "starting_structure": "a calculated one from the Alexandria database"}, "ground_state": {"method": "r²SCAN", "program": "dft", "energy_above_hull_meV_per_atom": 98, "magnetic_order": "none"}, "notes_on_the_results": {"notes": ["The free electrons' plasma energy is 3.71 eV (4.1 along a, 3.0 along b and 4.0 along c). The plasmon is given for light polarised along a, where the crystal conducts best. That polarisation's ε₁ first rises through zero at 0.71 eV, but with an ε₂ of 26 that is too damped to count as a plasmon. The lowest zero that is sharp, or has little loss, is the plasmon at 18.21 eV.", "Up to 8 eV, the mean ε₂ of the transitions between bands has local peaks of 33 at 1.6 eV and 18 at 3.6 eV. For light polarised along a, the ε₂ of the transitions between bands is already over 1 at 0.3 eV, the lowest energy that is looked at, so no onset is given. A clear window, in which it stays under 1 just above the plasmon, is looked for only where the plasmon lies under 5 eV.", "At 633 nm, depending on the polarisation, it reflects 55% along a, 51% along b and 58% along c, a contrast of 7 points.", "The absorption of a small sphere of it in water has no strong, clear peak between 0.5 and 5 eV, but rises to 54 μm² per μm³ by 5 eV. The sphere's plasmon needs ε₁ near −3.5 and a small ε₂.", "From 2.22 eV to 4.05 eV, ε₁ is negative for one polarisation and positive for another, and that is the widest of several such stretches. But to count as hyperbolic it has to be larger in size than ε₂ in both, and no such range is 0.05 eV wide. Within that stretch it comes nearest at 3.00 eV, where ε is −5.7 + 15i along a, 5.6 + 15i along b and −4.7 + 16i along c."]}, "run_times": {"this_property": ["r²SCAN single point with independent-particle optics (8 atoms, 480 k-points, 240-point k-mesh for the optics, 89 bands, k·p interpolation between the k-points): 47 s on 4 vCPUs (AMD EPYC)."]}}